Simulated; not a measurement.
{"property": "XPS core-level shifts at a defect", "host": "cubic BN", "formula": "BN", "space_group": "F-43m", "defect": "S on a site of N", "symbol": "S_N(+1)", "charge": 1, "series": ["Core-level shifts of the host's atoms around a guest on a site of N in cubic BN"], "method": "Every value is calculated by DFT, and not measured, in the plane-wave PAW program VASP 6.6.1. The cell has 216 sites, on a lattice from r²SCAN in our DFT code, with one mean-value k-point, a cutoff of 410 eV and the PAW files B_GW, N and S_GW. The start is the lowest state of this charge in an earlier search of many sites, shapes and spins, in r²SCAN and HSE06. Its relaxation is in the meta-GGA r²SCAN, as a closed shell. That state's bonds, charges and core levels are used to choose at most three atoms, within 5.5 Å of the defect. On that structure, r²SCAN, the screened hybrid HSE06 and the GGA PBEsol give each one's binding energy as the difference of two total energies (ΔSCF), without and with a whole core hole. Its electron leaves the cell, the valence electrons relax, and the atoms and the other core electrons are held. The hole has no spin, and there is no spin–orbit coupling. Such an energy holds a constant of the PAW file, so only its shift is given, from a reference in the same supercell. Our own code aligns each cell with the perfect one by its far atoms' core levels, and takes out the potential of a charged defect's images, as Kumagai and Oba's point charges (Phys. Rev. B 89, 195205) in the crystal's calculated static permittivity. Bader charges are from critic2, with the smooth valence density summed in the whole density's basins, so they can differ from all-electron ones. The warm-ups start from neutral atoms' density, which in a charged cell draws a harmless warning from VASP's mixer (BRMIX).", "definitions": "A positive shift is to a higher binding energy. It's that between two peaks of one sample, with one Fermi level, in the limit of few defects. A defect that moves the Fermi level also moves all the peaks together, which isn't counted. A charged defect's own potential is counted, with no screening by free carriers or by a nearby defect of the other sign. The initial-state part is from the Kohn–Sham core level in the ground state, and the screening part is the rest, which is negative where the electrons screen the hole better than at the reference. The final state is the one that an SCF with a closed shell reached, and there are no satellites, widths or intensities. Few atoms lie beside a dilute defect, so a shift doesn't show that its peak could be seen. A small v is a vacancy.", "lab_check": "This method missed its lab check, whose mark was a mean miss of 25%. On 36 shifts of a host's atom with one or two known bonds changed, r²SCAN's mean miss was 0.63 eV, or 56% of the measured shifts' mean size (59% in HSE06 and 52% in PBEsol). Of the 34 that were measured at 0.3 eV or more, it gave 33 the right sign and 1 almost no shift, but it gave the smaller shift of Si–H in silicon the wrong sign. All are lines of O, C, Si, Ge or As, so no metal's line was checked, and none was measured at a lone defect in a bulk crystal. They are of the same bond at a surface, at an interface or in a film, where its strain, screening and charge differ. Our shift was too large in 13 of the 14 where our defect was charged (mostly O–H), and too small in 15 of the 22 where it was neutral. On 6 shifts between two forms of a guest, mostly in heavily doped or implanted samples, r²SCAN's mean miss was 2.55 eV (89%), with every sign right. Most of that miss is from two shifts in SiO₂ between forms of opposite charge, which it made about 2.5 times too large.", "known_error": "In our tests in r²SCAN, a cell about twice as large moved 35 shifts at 16 charged defects by a mean 0.02 eV (1.5% of their mean size) and at most 0.08, and 12 shifts at 6 neutral ones by a mean 0.04 eV (6%) and at most 0.15, at a deep defect in silicon. A cutoff of 600 eV with harder PAW files for the light elements moved 20 shifts by a mean 0.01 eV (0.7%). Like atoms' core levels in the perfect cells differ by up to 0.04 eV, and mostly by under 0.01, so a shift of under 0.1 eV means little. Searching 61 defects again, with three times the random moves, found a lower state at 7 of their 183 stable charges (4%).", "notes": ["S's own line isn't given, as this defect is the reference for S's other forms in this crystal.", "In our test on one pair of gas molecules, the frozen core of this PAW file for B made the B 1s shift 7% larger than all-electron ΔSCF's in PySCF."], "lines": [{"line": "B 1s", "atom": "B5", "which": "the B whose bonds the defect changes most, or one of several such, which is on or near a site of its own, 1.8 Å from the nearest part of the defect", "neighbours_in_r²SCAN": "3 N at 1.53 Å and 1 S at 1.78 Å", "Bader_charge_in_r²SCAN_e": 2.13, "against": "the line of B in the perfect crystal", "shift_eV": {"r²SCAN": 0.57, "HSE06": 0.58, "PBEsol": 0.59}, "agreement_between_methods": "The three methods agree on the sign. They span 0.02 eV, or 3% of their mean size.", "parts_in_r²SCAN_eV": {"initial_state": 0.74, "screening": -0.17}, "alignment_and_images_included_in_r²SCAN_eV": 0.62, "reference_sites_in_r²SCAN": [{"neighbours": "4 N at 1.56 Å", "Bader_charge_e": 2.19}]}, {"line": "N 1s", "atom": "N8", "which": "of the N at and around the defect, the one with the largest initial-state shift, which is on or near a site of its own, 2.6 Å from the nearest part of the defect", "neighbours_in_r²SCAN": "4 B at 1.53 to 1.58 Å", "Bader_charge_in_r²SCAN_e": -2.18, "against": "the line of N in the perfect crystal", "shift_eV": {"r²SCAN": 0.78, "HSE06": 0.79, "PBEsol": 0.78}, "agreement_between_methods": "The three methods agree on the sign. They span 0.01 eV, or 1% of their mean size.", "parts_in_r²SCAN_eV": {"initial_state": 0.84, "screening": -0.06}, "alignment_and_images_included_in_r²SCAN_eV": 0.6, "reference_sites_in_r²SCAN": [{"neighbours": "4 B at 1.56 Å", "Bader_charge_e": -2.19}]}], "structure_in_r²SCAN": {"shape": "One S lies on a 4-fold site of N, with 4 B at 1.78 Å.", "largest_force_eV_per_Å": 0.02, "triplet_above_the_closed_shell_at_this_structure_and_k_point_eV": 5.5, "nearest_and_most_shifted_atoms": {"columns": "atom, x, y and z (Å from the defect's middle), Bader charge (e), and initial-state shift (eV; B 1s and N 1s) from its own site in the perfect crystal, or for one of the defect's own atoms from its reference", "rows": ["S1 0.000 0.000 0.000 -1.38 –", "B2 -1.030 1.030 1.030 +2.13 +0.74", "B3 -1.030 -1.030 -1.030 +2.13 +0.74", "B4 1.030 -1.030 1.031 +2.13 +0.74", "B5 1.031 1.031 -1.030 +2.13 +0.74", "N6 1.838 1.838 -0.008 -2.18 +0.84", "N7 0.008 1.838 -1.838 -2.18 +0.84", "N8 1.838 0.008 -1.838 -2.18 +0.84", "N9 1.838 -1.838 0.008 -2.18 +0.84", "N10 -0.008 -1.838 -1.838 -2.18 +0.84", "N11 -0.008 1.838 1.838 -2.18 +0.84", "N12 -1.838 -0.008 -1.838 -2.18 +0.84", "N13 -1.838 1.838 0.008 -2.18 +0.84", "N14 1.838 -0.008 1.838 -2.18 +0.84", "N15 -1.838 0.008 1.838 -2.18 +0.84", "N16 0.008 -1.838 1.838 -2.18 +0.84", "N17 -1.838 -1.838 -0.007 -2.18 +0.84"]}, "primitive_cell_Å": ["1.8049 -1.8049 0.0000", "-1.8049 0.0000 -1.8049", "1.8049 1.8049 0.0000"], "supercell_matrix": [[-3, 0, 3], [-3, 0, -3], [-3, -6, -3]], "nearest_image_Å": 10.8}, "run_times": ["r²SCAN relaxation in VASP, with core levels and a triplet's single point (216 atoms): 294 s on 16 vCPUs (AMD EPYC).", "r²SCAN relaxation of the perfect cell in VASP, with core levels (216 atoms): 154 s on 16 vCPUs (AMD EPYC).", "r²SCAN single point in VASP, and its Bader charges in critic2, 2 runs (216 atoms): 102 to 168 s each on 16 vCPUs (AMD EPYC).", "r²SCAN single points without a core hole and with each, in VASP, from a semilocal warm-up, 3 runs (216 atoms): 161 to 549 s each on 16 vCPUs (AMD EPYC, Intel Xeon).", "HSE06 single point without a core hole, in VASP, from a semilocal warm-up, 2 runs (216 atoms): 336 to 555 s each on 16 vCPUs (Intel Xeon).", "HSE06 single point with a core hole, in VASP, from a semilocal warm-up, 4 runs (216 atoms): 319 to 511 s each on 16 vCPUs (AMD EPYC, Intel Xeon).", "PBEsol single points without a core hole and with each, in VASP, from a semilocal warm-up, 3 runs (216 atoms): 101 to 272 s each on 16 vCPUs (AMD EPYC).", "PBEsol single point without a core hole, in VASP, from a semilocal warm-up (216 atoms): 150 s on 16 vCPUs (AMD EPYC)."]}